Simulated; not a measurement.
{"material": "amorphous SiO₂/largely crystalline HfO₂ with an oxide layer of 50% Dy and 50% Ta", "family": "dipole layers between amorphous silica and largely crystalline hafnia", "design": {"dopant": "Ta", "codopant": "Dy", "share": 50}, "added_cations_1e14_per_cm2": {"Dy": 3.63, "Ta": 3.63}, "method": "Learned potentials made this structure. NEP89 quenched the two films, and PET-MAD relaxed them, and then, with every mass set to 25 u, melted the middle of the stack at 5000 K, held it at 3200 K for 4.5 ps, cooled it to 1400 K in 9 ps and then to 100 K, and relaxed it. r²SCAN in our DFT code at 500 eV (PAW, Γ point, dipole correction) then relaxed it for up to 12 steps, towards 0.12 eV/Å. Atoms tagged 0 stayed where the potentials put them, and those tagged 2 moved as one body. The undoped stacks' and crystalline oxides' values were calculated beforehand in our DFT code, with the same PAW files. A threshold shift is the vacuum step of a blank, which is the same stack with a layer of HfO₂, less this stack's. The learned potential is poor for open 4f shells, so it melted Y in place of Dy, and only the DFT relaxation tells the two apart. There Dy is trivalent, with its 4f electrons held in the core, so their levels are left out of the gap.", "check_against_measurements": "This method missed its check: for six elements, differences between mean shifts were 0.32 V off, where 0.25 was allowed and predicting no change gives 0.44. That supports a large change's direction, and not its size. The other quantities are unchecked. Measured with Dy alone, in other stacks: about −0.25 V from a 1 nm cap, of which an unknown share reached the interface (Van Elshocht et al., Journal of Vacuum Science and Technology B 27, 209, 2009).", "limits": "There is no silicon channel, gate metal or fixed charge, and the layer was put at the interface by hand. The potentials have no explicit long-range electrostatics. PET-MAD's energies favour large dipoles more than r²SCAN's do, so it probably exaggerates differences between layers. The slab's free faces can set its gap. The melt's height is fixed by an assumed volume for each oxide, which the added thickness mostly repeats.", "note": "This is one small glass. Its step scatters from glass to glass by 0.6 to 1.2 V, depending on the layer, so only the mean of many is a prediction. A state's shares are as our DFT code divides it among the atoms, and another division would give other shares.", "caution": "Some of these results are doubtful; see the notes after them.", "zero_of_the_shifts": "The blank only adds HfO₂ to HfO₂, which should shift nothing, yet its vacuum step lies 0.26 ± 0.05 V from that of the stack with no layer, for an unknown cause. So the zero of these shifts is unsure by about that much, and those from the blank were mostly more negative than the measured ones. This layer's mean shift is negative from the blank and positive from the stack with no layer, so the calculation doesn't show which way it moves a threshold.", "threshold_shift_of_all_cells_V": {"mean": -0.116, "standard_error": 0.074, "cells": 128, "mean_from_the_stack_with_no_layer": 0.149}, "r2SCAN": {"vacuum_step_hafnia_less_silica_eV": -2.296, "slab_gap_eV": 3.275, "highest_filled_state_shares": {"O": 0.94, "Si": 0.03, "Hf": 0.02, "Dy": 0.01, "Ta": 0.0}, "lowest_empty_state_shares": {"O": 0.37, "Si": 0.0, "Hf": 0.08, "Dy": 0.02, "Ta": 0.53}, "threshold_shift_V": 0.873, "largest_force_left_eV_per_angstrom": 0.102, "dopants": {"Dy": {"effective_coordination_number": 5.21, "oxygen_bond_angstrom": 2.245, "share_of_its_oxygens_on_Si": 0.47, "share_of_its_oxygens_on_Hf": 0.53}, "Ta": {"effective_coordination_number": 5.37, "oxygen_bond_angstrom": 1.966, "share_of_its_oxygens_on_Si": 0.11, "share_of_its_oxygens_on_Hf": 0.78}}, "Si_O_Si_bridges": 42, "oxygens_on_one_Si": 12, "O_O_bonds": 0}, "structure_from_the_learned_potentials": {"cell_angstrom": [10.5, 10.5, 29.0], "elements": "O O Si O O O O O O Si Si O Si Si Si O O O Si O O O Si O O O Si Si O O Si O O O Si O Si O O Si O O O O O Si O Si O Si Si O O Si Si Si O O O O O Si O O O O Si Si O O O O Hf Hf O Hf O O Hf O Hf O O Hf Hf O Hf O Hf O O O O O O Hf O O O O O Hf O Hf O O Hf Hf O O Hf O O O O O O O O O Hf O O O O Hf O O Hf Hf Hf O O Hf O Hf Hf O O O O O Hf O O O O Dy O O O Ta O O Dy O Ta O Ta O Ta O O O Dy O O Dy", "tags": "100001000111110101000100000111101001000111011101100111001001000100101010111212121111222121222211111122111121212122212122121122121111222222221122111111111111111111111111", "positions_angstrom": [[5.325, 4.296, 10.034], [2.27, 1.735, 8.254], [4.449, 5.534, 6.056], [8.019, 7.15, 5.064], [8.524, 3.012, 6.288], [0.248, 4.928, 10.388], [5.318, 6.712, 5.315], [0.569, 9.319, 8.504], [6.514, 10.289, 7.554], [2.755, 0.716, 9.492], [2.438, 7.838, 12.038], [5.965, 8.557, 9.668], [0.304, 1.067, 11.529], [8.788, 9.996, 13.13], [6.81, 8.898, 8.371], [6.784, 4.273, 13.381], [5.598, 1.404, 5.691], [8.352, 9.047, 8.989], [6.651, 0.181, 5.956], [6.735, 7.722, 7.261], [9.37, 0.597, 7.707], [7.209, 9.665, 12.871], [8.494, 4.187, 7.401], [1.124, 5.967, 8.179], [9.398, 8.479, 6.754], [2.342, 7.92, 7.032], [1.857, 1.486, 6.666], [9.723, 3.715, 10.07], [4.08, 1.082, 10.357], [2.68, 6.813, 13.432], [8.169, 4.57, 12.479], [7.057, 4.287, 8.101], [4.317, 5.544, 12.015], [2.818, 5.676, 5.962], [5.484, 4.293, 8.446], [3.671, 3.11, 11.828], [4.62, 2.615, 6.188], [8.17, 0.663, 5.519], [8.886, 5.684, 6.984], [3.992, 5.86, 13.58], [1.366, 8.779, 12.723], [1.607, 8.456, 18.684], [1.88, 10.378, 6.434], [3.907, 8.403, 11.771], [10.144, 2.301, 10.688], [1.508, 5.741, 9.772], [4.791, 5.529, 7.651], [3.986, 4.386, 10.936], [0.613, 1.64, 13.043], [1.972, 9.331, 7.667], [1.638, 6.504, 6.712], [8.368, 4.178, 10.931], [9.629, 10.446, 11.81], [6.86, 5.811, 13.99], [9.27, 1.555, 6.384], [6.573, 7.714, 5.642], [1.829, 7.021, 10.724], [0.367, 1.914, 6.107], [4.869, 4.063, 5.456], [1.908, 6.07, 16.103], [4.868, 2.918, 7.79], [9.285, 6.987, 6.102], [3.149, 9.836, 8.659], [7.877, 6.246, 12.724], [9.59, 3.572, 8.429], [6.321, 9.27, 5.169], [4.165, 1.543, 11.948], [9.541, 9.507, 8.01], [1.519, 0.58, 10.571], [3.066, 2.214, 5.869], [2.803, 4.768, 9.906], [0.346, 6.641, 5.711], [4.768, 4.78, 19.619], [8.403, 4.712, 19.751], [9.971, 8.703, 19.863], [3.073, 0.849, 22.399], [0.909, 10.376, 15.417], [8.323, 9.941, 21.92], [6.56, 1.743, 17.998], [6.571, 7.536, 23.934], [6.339, 0.77, 14.47], [8.59, 0.889, 14.141], [1.183, 6.151, 18.411], [4.985, 9.288, 16.564], [10.072, 6.097, 22.41], [3.069, 4.723, 23.884], [8.326, 3.432, 23.507], [10.298, 8.107, 16.766], [4.824, 8.684, 23.505], [6.549, 0.609, 20.152], [1.324, 7.213, 22.118], [4.821, 1.968, 22.114], [4.823, 7.215, 22.116], [3.07, 9.973, 23.867], [5.095, 2.877, 18.814], [9.872, 1.965, 18.501], [6.872, 9.791, 15.854], [7.994, 2.949, 18.799], [6.386, 5.161, 18.055], [9.992, 0.693, 20.237], [10.071, 7.535, 23.933], [3.073, 6.096, 22.411], [1.27, 0.992, 18.398], [1.412, 4.674, 19.784], [9.43, 8.938, 14.166], [10.022, 5.994, 20.298], [6.572, 6.099, 22.408], [3.09, 2.089, 18.51], [10.076, 2.282, 23.927], [5.76, 7.457, 16.669], [8.323, 8.687, 23.505], [1.661, 3.606, 17.909], [8.328, 4.691, 21.928], [1.327, 1.967, 22.108], [1.318, 9.938, 21.92], [4.517, 0.046, 15.085], [6.575, 9.979, 23.877], [3.113, 0.392, 20.147], [4.828, 9.94, 21.921], [10.077, 4.725, 23.885], [1.192, 10.044, 19.815], [3.073, 2.279, 23.934], [6.582, 5.504, 20.379], [10.218, 3.498, 19.771], [4.818, 4.689, 21.928], [4.822, 3.432, 23.509], [8.359, 0.399, 18.176], [6.573, 4.726, 23.879], [4.967, 9.699, 19.864], [10.035, 2.472, 14.494], [8.109, 9.616, 19.812], [3.135, 5.951, 20.268], [8.321, 7.216, 22.116], [10.075, 0.848, 22.401], [6.573, 2.285, 23.93], [1.323, 8.682, 23.505], [6.573, 0.85, 22.402], [3.075, 7.533, 23.936], [10.072, 9.977, 23.876], [8.324, 1.967, 22.114], [6.503, 8.536, 20.121], [3.017, 3.406, 20.013], [1.325, 3.431, 23.506], [1.323, 4.687, 21.925], [5.452, 6.646, 13.904], [4.198, 8.285, 18.571], [3.45, 2.489, 16.544], [5.951, 8.225, 11.7], [1.325, 3.292, 15.102], [6.555, 1.994, 16.055], [9.0, 5.732, 18.026], [7.237, 6.515, 17.209], [8.149, 8.046, 18.19], [3.098, 8.331, 16.231], [2.517, 1.134, 14.779], [3.116, 0.783, 12.846], [2.834, 7.166, 17.74], [4.99, 0.253, 18.025], [2.528, 4.284, 16.184], [7.594, 5.932, 15.414], [10.143, 7.358, 18.478], [5.598, 1.465, 12.716], [3.783, 4.704, 14.678], [9.325, 3.961, 13.431], [9.19, 10.07, 16.128], [3.743, 5.416, 17.793], [9.706, 1.96, 16.467], [1.111, 8.261, 14.786]]}, "structure_after_r2SCAN": {"cell_angstrom": [10.5, 10.5, 29.0], "elements": "O O Si O O O O O O Si Si O Si Si Si O O O Si O O O Si O O O Si Si O O Si O O O Si O Si O O Si O O O O O Si O Si O Si Si O O Si Si Si O O O O O Si O O O O Si Si O O O O Hf Hf O Hf O O Hf O Hf O O Hf Hf O Hf O Hf O O O O O O Hf O O O O O Hf O Hf O O Hf Hf O O Hf O O O O O O O O O Hf O O O O Hf O O Hf Hf Hf O O Hf O Hf Hf O O O O O Hf O O O O Dy O O O Ta O O Dy O Ta O Ta O Ta O O O Dy O O Dy", "tags": "100001000111110101000100000111101001000111011101100111001001000100101010111212121111222121222211111122111121212122212122121122121111222222221122111111111111111111111111", "positions_angstrom": [[5.312, 4.313, 10.031], [2.27, 1.735, 8.254], [4.449, 5.534, 6.056], [8.019, 7.15, 5.064], [8.524, 3.012, 6.288], [0.211, 4.984, 10.4], [5.318, 6.712, 5.315], [0.569, 9.319, 8.504], [6.514, 10.289, 7.554], [2.752, 0.724, 9.455], [2.362, 7.99, 11.878], [5.897, 8.544, 9.605], [0.27, 1.075, 11.42], [8.675, 10.073, 12.905], [6.81, 8.898, 8.371], [6.66, 4.394, 13.196], [5.598, 1.404, 5.691], [8.345, 9.044, 8.991], [6.651, 0.181, 5.956], [6.735, 7.722, 7.261], [9.37, 0.597, 7.707], [7.094, 9.763, 12.665], [8.494, 4.187, 7.401], [1.124, 5.967, 8.179], [9.398, 8.479, 6.754], [2.342, 7.92, 7.032], [1.857, 1.486, 6.666], [9.705, 3.766, 10.04], [4.066, 1.203, 10.261], [2.583, 6.956, 13.267], [8.031, 4.685, 12.271], [7.057, 4.287, 8.101], [4.258, 5.689, 11.869], [2.818, 5.676, 5.962], [5.484, 4.293, 8.446], [3.608, 3.217, 11.809], [4.62, 2.615, 6.188], [8.17, 0.663, 5.519], [8.886, 5.684, 6.984], [3.892, 6.018, 13.414], [1.26, 8.92, 12.529], [1.439, 8.602, 18.378], [1.88, 10.378, 6.434], [3.831, 8.557, 11.654], [10.142, 2.374, 10.674], [1.476, 5.767, 9.75], [4.791, 5.529, 7.651], [3.948, 4.453, 10.874], [0.551, 1.62, 12.952], [1.972, 9.331, 7.667], [1.638, 6.504, 6.712], [8.276, 4.223, 10.761], [9.538, 10.502, 11.604], [6.739, 5.94, 13.769], [9.27, 1.555, 6.384], [6.573, 7.714, 5.642], [1.793, 7.095, 10.617], [0.367, 1.914, 6.107], [4.869, 4.063, 5.456], [1.755, 6.204, 15.811], [4.868, 2.918, 7.79], [9.285, 6.987, 6.102], [3.149, 9.836, 8.659], [7.695, 6.361, 12.451], [9.59, 3.572, 8.429], [6.321, 9.27, 5.169], [4.121, 1.654, 11.835], [9.541, 9.507, 8.01], [1.494, 0.586, 10.499], [3.066, 2.214, 5.869], [2.761, 4.787, 9.851], [0.346, 6.641, 5.711], [4.612, 4.937, 19.291], [8.212, 4.887, 19.398], [9.82, 8.907, 19.554], [2.893, 1.066, 22.052], [0.812, 10.394, 15.248], [8.143, 10.158, 21.573], [6.413, 1.89, 17.719], [6.392, 7.753, 23.586], [6.248, 0.861, 14.257], [8.503, 0.971, 13.911], [1.026, 6.298, 18.087], [4.866, 9.398, 16.292], [9.892, 6.314, 22.063], [2.889, 4.94, 23.537], [8.146, 3.649, 23.159], [10.108, 8.208, 16.479], [4.644, 8.901, 23.157], [6.388, 0.798, 19.816], [1.144, 7.43, 21.771], [4.641, 2.184, 21.766], [4.643, 7.432, 21.768], [2.891, 10.19, 23.52], [4.935, 3.035, 18.527], [9.725, 2.152, 18.204], [6.757, 9.856, 15.615], [7.844, 3.106, 18.492], [6.3, 5.25, 17.75], [9.838, 0.89, 19.91], [9.891, 7.752, 23.586], [2.893, 6.313, 22.063], [1.109, 1.144, 18.067], [1.247, 4.842, 19.455], [9.308, 9.011, 13.935], [9.832, 6.202, 19.961], [6.392, 6.316, 22.06], [2.932, 2.253, 18.23], [9.897, 2.499, 23.58], [5.597, 7.531, 16.414], [8.143, 8.904, 23.158], [1.494, 3.751, 17.615], [8.148, 4.908, 21.58], [1.147, 2.184, 21.761], [1.138, 10.155, 21.573], [4.414, 0.182, 14.862], [6.395, 10.196, 23.529], [2.944, 0.592, 19.814], [4.648, 10.156, 21.574], [9.898, 4.942, 23.537], [1.025, 10.215, 19.475], [2.893, 2.496, 23.586], [6.404, 5.73, 20.041], [10.045, 3.699, 19.456], [4.638, 4.906, 21.58], [4.642, 3.649, 23.161], [8.221, 0.563, 17.864], [6.393, 4.942, 23.531], [4.798, 9.882, 19.542], [9.906, 2.605, 14.245], [7.949, 9.785, 19.488], [2.964, 6.156, 19.911], [8.141, 7.433, 21.769], [9.895, 1.064, 22.053], [6.393, 2.502, 23.582], [1.143, 8.899, 23.158], [6.393, 1.067, 22.054], [2.895, 7.75, 23.589], [9.892, 10.194, 23.528], [8.144, 2.184, 21.766], [6.328, 8.733, 19.814], [2.855, 3.591, 19.719], [1.146, 3.648, 23.159], [1.143, 4.904, 21.578], [5.348, 6.8, 13.746], [4.037, 8.448, 18.283], [3.306, 2.622, 16.274], [5.869, 8.245, 11.613], [1.196, 3.436, 14.822], [6.477, 2.127, 15.787], [8.877, 5.864, 17.699], [7.11, 6.651, 16.924], [7.989, 8.163, 17.958], [2.979, 8.432, 15.947], [2.371, 1.21, 14.581], [3.076, 0.85, 12.689], [2.691, 7.295, 17.457], [4.85, 0.402, 17.714], [2.387, 4.42, 15.904], [7.543, 6.098, 15.142], [9.989, 7.509, 18.203], [5.577, 1.606, 12.535], [3.708, 4.84, 14.483], [9.206, 4.124, 13.226], [9.117, 10.197, 15.864], [3.6, 5.539, 17.484], [9.603, 2.103, 16.177], [0.972, 8.311, 14.565]]}, "notes_on_the_results": {"known_limit": "Where our DFT code holds a lanthanide's 4f shell in the core, it uses pslibrary's PAW files with an added f projector. That projector was set by agreement with VASP, so a repeat in VASP isn't wholly independent. "}, "run_times": ["melt and quench of 2 cells with the learned potential PET-MAD, 64 runs (168 atoms): 2,017 to 6,355 s each on 4 vCPUs (AMD EPYC, Intel Xeon).", "r²SCAN relaxation in our DFT code, 128 runs (168 atoms): 111 to 1,017 s each on 16 vCPUs (AMD EPYC, Intel Xeon).", "HSE06 single point in our DFT code, 4 runs (168 atoms): 610 to 1,222 s each on 16 vCPUs (AMD EPYC, Intel Xeon)."]}